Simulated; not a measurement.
{"formula": "Cs2PdBrCl5", "space_group": "I4mm", "property": "refractive index and optical absorption", "method": {"name": "r²SCAN+rVV10 by independent particles, moved to HSE06's gap, without excitons, local fields, phonons or spin–orbit coupling", "program": "dft", "known_error": "In our tests on 54 crystals with direct gaps over 1.2 eV, it missed the refractive index measured below the gap by 3% on average, while Abbe numbers were about a quarter too high, and absorption near the edge was often only half the measured."}, "notes": ["The onsets share the error of HSE06's gap. We have no test on such crystals, and in our tests on nine compounds of Pd, Pt or Ir without moments, none an oxide, fluoride or chloride, HSE06 missed the measured gap by 0.3 eV on average, either way.", "Coordinates of k are in the reciprocal axes of the conventional cell.", "The remaining notes are on the crystal's structure and ground state.", "In our tests on compounds of Rh, Ir, Pd, Pt or Au with oxygen or a halogen, the gap in r²SCAN+rVV10 was typically 30 to 50% narrower than HSE06's, which may itself be too wide."], "values": {"refractive_index_at_long_wavelengths": 2.05, "electronic_permittivity": 4.21, "refractive_index_at_589_nm": 2.26, "refractive_index_at_589_nm_by_polarisation": {"across c": 2.22, "along c": 2.36}, "birefringence_at_long_wavelengths": 0.08, "birefringence_at_589_nm": 0.139, "abbe_number": null, "onset_of_direct_absorption_at_1_per_μm_eV": 2.62, "onset_above_band_gap_eV": 0.59, "onset_of_direct_absorption_at_10_per_μm_eV": 2.81, "direct_absorption_at_589_nm_per_μm": 0, "efficiency_of_an_ideal_solar_cell_0.5_μm_thick_by_direct_absorption_percent": 9.4}, "structure": {"cell": {"a": 7.291, "c": 9.972}, "sites": [["Cs", "4b", 0, 0.5, 0], ["Pd", "2a", 0, 0, 0.2502], ["Br", "2a", 0, 0, 0.0023], ["Cl", "2a", 0, 0, 0.4862], ["Cl", "8c", 0.2266, 0.2266, 0.2499]], "relaxed_in": "r²SCAN+rVV10", "starting_structure": "a calculated one from the Alexandria database"}, "ground_state": {"method": "r²SCAN+rVV10", "program": "dft", "energy_above_hull_meV_per_atom": 2, "magnetic_order": "none"}, "notes_on_the_results": {"notes": ["Every transition is moved up by 0.90 eV, which makes the least direct gap 2.16 eV, as in HSE06. The band gap in HSE06 is 2.03 eV, and without phonons nothing is absorbed between the two.", "The transition across r²SCAN+rVV10's least direct gap, at the zone-boundary point k = (0.5, 0.5, 0), is weak: its Kane energy 2|p|²/m is 0.01 eV, as a mean over polarisations (0.02 across c and 0.00 along c). The first transition at that point whose mean Kane energy is 1 eV or more lies 2.35 eV higher.", "Direct absorption that is under 1 per μm, but can still matter in a thick piece, begins at the least direct gap of 2.16 eV.", "Some polarisation reaches 1 per μm at 2.59 eV, and at 2.67 eV all of them do, a spread of 0.08 eV. By axis, it is first reached at 2.59 eV across c and 2.67 eV along c.", "Up to 9 eV, the mean ε₂, smoothed by 0.1 eV, has peaks of 5.0 at 3.0 eV and 6.6 at 4.9 eV.", "The mean index rises by 0.3191 from 656 to 486 nm, for an Abbe number of 4.0, which doesn't count, since the crystal absorbs at or near those wavelengths.", "Sunlight (AM1.5G) offers 13.9 mA/cm² above the band gap of 2.03 eV, of which a film 500 nm thick on a mirror, with no reflection at its front, absorbs 5.9 by direct transitions. With only the radiative loss of a perfect absorber with that gap, a film's efficiency would be 9.4%.", "Spin–orbit coupling, which is left out, narrows the band gap by 0.11 eV, but hardly changes the least direct one."]}, "run_times": {"this_property": ["HSE06 single point with band energies (9 atoms, 75 k-points, bands at 5 k-points): 15 s on 16 vCPUs (AMD EPYC).", "r²SCAN+rVV10 single point with independent-particle optics (9 atoms, 75 k-points, 92 bands, k·p interpolation between the k-points): 65 s on 4 vCPUs (Intel Xeon).", "r²SCAN+rVV10 single point with independent-particle optics (9 atoms, 75 k-points, 1 k-point for the optics, 20 empty bands): 46 s on 4 vCPUs (Intel Xeon).", "Together these used 11 vCPU-minutes."]}}